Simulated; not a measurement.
{"formula": "K2Hf3OF12", "space_group": "R-3m", "property": "refractive index and optical absorption", "method": {"name": "r²SCAN by independent particles, moved to HSE06's gap, without excitons, local fields, phonons or spin–orbit coupling", "program": "dft", "known_error": "In our tests on 54 crystals with direct gaps over 1.2 eV, it missed the refractive index measured below the gap by 3% on average, while Abbe numbers were about a quarter too high, and absorption near the edge was often only half the measured."}, "notes": ["The onsets share the error of HSE06's gap. In our tests on 19 crystals other than halides to which it gave over 6 eV, HSE06 missed the measured gap, mostly an edge of absorption, by 0.65 eV on average, and was usually too narrow.", "Coordinates of k are in the reciprocal axes of the conventional cell.", "The remaining notes are on the crystal's structure and ground state.", "The gap of a halide in r²SCAN is typically 25 to 35% too narrow, by our tests."], "structure": {"cell": {"a": 7.648, "c": 28.713}, "sites": [["K", "3a", 0, 0, 0], ["K", "3b", 0, 0, 0.5], ["K", "6c", 0, 0, 0.1378], ["Hf", "18h", 0.1513, 0.8487, 0.2711], ["O", "6c", 0, 0, 0.2862], ["F", "18f", 0.3493, 0, 0], ["F", "18h", 0.1118, 0.8882, 0.5921], ["F", "18h", 0.1445, 0.8555, 0.2023], ["F", "18h", 0.1619, 0.8381, 0.9233]], "relaxed_in": "r²SCAN", "starting_structure": "a measured one from the Crystallography Open Database"}, "values": {"refractive_index_at_long_wavelengths": 1.56, "electronic_permittivity": 2.43, "refractive_index_at_589_nm": 1.57, "birefringence_at_long_wavelengths": 0.008, "birefringence_at_589_nm": 0.008, "abbe_number": 86, "onset_of_direct_absorption_at_1_per_μm_eV": 8.53, "onset_above_band_gap_eV": 0.01, "onset_of_direct_absorption_at_10_per_μm_eV": 8.53, "direct_absorption_at_589_nm_per_μm": 0, "efficiency_of_an_ideal_solar_cell_0.5_μm_thick_by_direct_absorption_percent": 0.0}, "ground_state": {"method": "r²SCAN", "program": "dft", "energy_above_hull_meV_per_atom": 0, "magnetic_order": "none"}, "notes_on_the_results": {"notes": ["Every transition is moved up by 1.39 eV, which makes the least direct gap 8.53 eV, as in HSE06. That is also its band gap, to within 0.02 eV.", "The transition across r²SCAN's least direct gap, at a point near k = (0.17, 0.17, 1.5), is weak: its Kane energy 2|p|²/m is 0.64 eV, as a mean over polarisations (0.97 across c and 0.00 along c). The first transition at that point whose mean Kane energy is 1 eV or more lies 0.34 eV higher. But absorption is strong just above that gap, so the transition across the least direct gap doesn't describe the edge.", "Some polarisation reaches 1 per μm at 8.53 eV, and at 8.66 eV all of them do, a spread of 0.13 eV. By axis, it is first reached at 8.53 eV across c and 8.66 eV along c.", "Up to 16 eV, the mean ε₂, smoothed by 0.1 eV, has peaks of 3.4 at 11.1 eV, 3.1 at 12.0 eV and 3.5 at 13.3 eV."]}, "run_times": {"this_property": ["HSE06 single point with band energies (36 atoms, 16 k-points, bands at 5 k-points): 86 s on 16 vCPUs (AMD EPYC).", "r²SCAN single point with independent-particle optics (36 atoms, 49 k-points, 336 bands, k·p interpolation between the k-points): 3.6 min on 4 vCPUs (AMD EPYC).", "r²SCAN single point with independent-particle optics (36 atoms, 49 k-points, 1 k-point for the optics, 109 empty bands): 44 s on 4 vCPUs (AMD EPYC).", "Together these used 40 vCPU-minutes."]}}